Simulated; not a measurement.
{"formula": "Hf2Ga3Al3", "space_group": "Pmmm", "property": "optical response and colour of a metal", "method": {"name": "r²SCAN", "program": "dft", "known_error": "In our tests on 21 metals, its reflectance near 633 nm missed the measured one by 4 percentage points in the median, but by 19 to 28 in copper, TiN and AuAl₂, and in an earlier test by 38 in VN."}, "notes": ["The spectrum is that of independent particles, without local fields or spin–orbit coupling. The free electrons' damping isn't calculated, but taken as 0.1 eV. The transitions between bands are smeared by 0.1 eV, and their lifetimes, which would smooth peaks and dips, are left out.", "A reflectance is a flat surface's at normal incidence, and the colour is that of its mirror reflection in daylight. They and ε are means over polarisations. The film is free-standing and has that mean ε, and the sunlight is AM1.5G. The sphere is far smaller than the wavelength, and a value for a range is a mean over photon energy. The dip is the lowest clear local minimum from 390 to 750 nm, and its place is only rough.", "The lowest plasmon is taken as the first energy at which ε₁ rises through zero with an ε₂ under 2, or under 5 if that zero is sharp. The strongest peak of energy loss can lie far higher. Over 8 eV ε₁ often grazes zero, so the plasmon can be many eV wide, and another zero could have counted. Its energy hasn't been tested against measurement."], "values": {"unscreened_plasma_energy_of_free_electrons_eV": 6.8, "least_unscreened_plasma_energy_over_polarisations_eV": 6.53, "polarisation_of_plasmon_and_onset": "none, as they are those of the mean ε", "lowest_plasmon_eV": 16.18, "interband_onset_eV": null, "reflectance_percent": {"450 nm": 52, "550 nm": 49, "633 nm": 56, "650 nm": 58}, "permittivity_at_633_nm": {"ε1": -4.8, "ε2": 14}, "dip_in_reflectance": {"wavelength_nm": 520, "reflectance_percent": 48}, "interband_ε2": {"0.5 eV": 82, "0.75 eV": 55, "1 eV": 34, "1.25 eV": 23, "1.5 eV": 17, "2 eV": 13, "3 eV": 19, "5 eV": 13}, "plasmonic_quality_−ε1/ε2_at_633_nm": 0.35, "colour_CIELAB": {"L*": 76, "a*": 5, "b*": -2, "C*": 5}, "sunlight_absorbed_by_an_opaque_piece_percent": 32, "daylight_through_a_10_nm_film_percent": 29, "width_of_hyperbolic_range_eV": 0.0, "absorption_of_a_small_sphere_in_water_um2_per_um3": {"400 to 700 nm": 15, "700 to 1350 nm": 4.1}, "mean_interband_ε2_from_800_to_2500_nm": 39}, "structure": {"cell": {"a": 4.007, "b": 4.059, "c": 8.202}, "sites": [["Hf", "2q", 0, 0, 0.2439], ["Ga", "1b", 0.5, 0, 0], ["Ga", "2t", 0.5, 0.5, 0.2599], ["Al", "1d", 0.5, 0, 0.5], ["Al", "1e", 0, 0.5, 0], ["Al", "1g", 0, 0.5, 0.5]], "relaxed_in": "r²SCAN", "starting_structure": "a calculated one from the Alexandria database"}, "ground_state": {"method": "r²SCAN", "program": "dft", "energy_above_hull_meV_per_atom": 63, "magnetic_order": "none"}, "notes_on_the_results": {"notes": ["The free electrons' plasma energy is 6.80 eV (6.6 along a, 6.5 along b and 7.2 along c). The mean ε₁ first rises through zero at 2.24 eV, but with an ε₂ of 15 that is too damped to count as a plasmon. The lowest zero that is sharp, or has little loss, is the plasmon at 16.18 eV.", "Up to 8 eV, the mean ε₂ of the transitions between bands has a local peak of 20 at 3.1 eV. It is already over 1 at 0.3 eV, the lowest energy that is looked at, so no onset is given. A clear window, in which it stays under 1 just above the plasmon, is looked for only where the plasmon lies under 5 eV.", "The absorption of a small sphere of it in water has no strong, clear peak between 0.5 and 5 eV, but rises to 42 μm² per μm³ by 5 eV. The sphere's plasmon needs ε₁ near −3.5 and a small ε₂.", "From 2.67 eV to 3.07 eV, ε₁ is negative for one polarisation and positive for another, and that is the widest of several such stretches. But to count as hyperbolic it has to be larger in size than ε₂ in both, and no such range is 0.05 eV wide. Within that stretch it comes nearest at 2.80 eV, where ε is −0.21 + 17i along a, 1.7 + 19i along b and −0.80 + 19i along c."]}, "run_times": {"this_property": ["r²SCAN single point with independent-particle optics (8 atoms, 448 k-points, 224-point k-mesh for the optics, 102 bands, k·p interpolation between the k-points): 71 s on 4 vCPUs (AMD EPYC)."]}}